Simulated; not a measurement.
{"step": "Si2H6* → SiH3SiH2* + H*", "covered_by": "iPr-dad*, 1 in the cell, or 0.6 a nm²", "abbreviations": {"iPr-dad": "1,4-diisopropyl-1,4-diazabutadiene, C8H16N2"}, "face": "NiSi(111)", "about": "Part of a network of reactions for the thermal atomic layer deposition of NiSi on itself. The slab was cut from the crystal at rev-vdW-DF2's lattice (a = 5.156, b = 3.364, c = 5.600 Å), and is 8.2 Å thick, with its lowest 57% of atoms held and Ni and Si outermost. In rev-vdW-DF2 it had the lowest surface energy, by only 1 to 3%, of 39 endings of 9 low-index faces that aren't polar, each in its smallest cell, at chemical potentials midway between those of the film's equilibria with its two neighbouring solids. In rev-vdW-DF2's tests of this slab with Cl, CO and an adatom, a finer k-mesh than the energies' moved an energy of adsorption by up to 0.01 eV (0.8%), a wider cell (where the site was the same) by 0.009 eV (0.7%), and more held layers by 0.03 eV (2.3%), where the percentages are of those energies' mean size.", "method": "Plane-wave PAW DFT in our DFT code. rev-vdW-DF2 made the structures and vibrations, from starts that learned potentials proposed, and r²SCAN+rVV10, optB88-vdW and RPBE are single points on those structures. optB88-vdW is close kin to rev-vdW-DF2, so their agreement shows little. RPBE has no dispersion, so it binds large fragments too weakly, to the slab and to each other. A star marks what is adsorbed. Energies are electronic, with no zero-point energy unless they say so. PET-MAD ran with D3 dispersion. The slab is Ni56Si64, with its lowest 68 atoms held, in a cell of 1.54 nm² by 25 Å, with a dipole correction. Its k-mesh is 2×2 shifted for structures and 3×3 shifted for energies, which are extrapolated from a Gaussian smearing of 0.2 eV. Each energy had a search for lower electronic states. rev-vdW-DF2's also tested for a magnet, and the other methods have spin only where it found one. In a bond or a structure the slab's atoms are marked (s) and the layer's (l), and z is from the slab's highest atom under the layer alone. Atoms count as bonded within 1.22 times the sum of their covalent radii plus 0.1 Å, and hollows of different stacking aren't told apart. Wavenumbers are with the slab held still, so by the reduced mass the stretch of a bond to one of its atoms is too low, by up to about half where that atom is much the lighter. The layer is held still too, so the stretch of a heavy atom's bond to one of its light atoms can be several times too low. The layer's copies are spectators, and whatever the equation names is added to them. Every structure has that same count, which stay whole on the slab but are arranged anew, and its energy is taken against the layer alone, as its own search arranged it, which needn't be the lowest way. What is added can squeeze the spectators into the rest of a small cell, which can cost more than on a wide face at this coverage. Only a metal atom that is added, bare or in a complex, may bond to spectators, and not if one of its ligands is their like. Any other bond to one counts as another species, and so as another step. Whether such a layer would form, or last at a process's temperature, isn't tested here. Each reactant and product is at its lowest found, in a cell of its own with the whole layer. But Si2H6* was sought by landing the free molecule, so a lower form may lie behind a barrier. A path may pass through such a form, and the values still count from the given one.", "the_layer_alone_in_rev-vdW-DF2": {"copies_by_their_bonds": {"C to 1 Si; N to 1 Si (×2)": 1}}, "search": "The learned potential PET-MAD began 18 scans and 40 guesses with the bonds half made, tried tops in 96 further arrangements of the spectators, and refined the lowest. DFT tried 3 of its lowest paths, and a lower one may exist. Moves between sites, of the spectators too, are taken to be faster than the step.", "known_errors": ["Against 15 barriers of small molecules on Ru, Rh, Ir and NiAl, derived from measurements (three are those of functionals that match molecular beams, one of them RPBE), the mean absolute error was 0.41 eV (46% of the mean size) in rev-vdW-DF2, 0.50 (55%) in r²SCAN+rVV10, 0.35 (39%) in optB88-vdW and 0.16 (18%) in RPBE. On average rev-vdW-DF2 put the 7 from the gas 0.56 eV (77%) too low, the 5 splittings on the surface 0.29 eV (31%) too low and the 3 recombinations 0.28 eV (22%) too high. In rev-vdW-DF2, 29 differences between them of over 0.2 eV (0.87 on average) were 58% off, and 86% had the right sign. So rev-vdW-DF2 missed our pass mark (0.2 eV and 25%, with differences under 50% off and 85% right in sign). RPBE met it. Trends between faces are barely tested. No measured case had a halogen, a precursor or a large ligand, or was on Mo or a silicide.", "That check is of clean faces. Among spectators only two values were checked, water's binding among O on Ru and CO's barrier to burning among O on Rh (with 0.44 of a layer, against the measured 0.5), and the mean absolute error was 0.18 eV (20% of the mean size) in rev-vdW-DF2, 0.33 (37%) in r²SCAN+rVV10, 0.18 (21%) in optB88-vdW and 0.27 (30%) in RPBE. These are too few for a pass.", "A lower arrangement may exist. A fragment that is no step's reactant has seldom had such a start.", "Of 161 random states and tops on covered faces, a search twice as long from another seed found one lower by over 0.1 eV for 29 (18%), by 1.12 eV at most, and only a higher one for 25. It found one for 1 of the 2 that had none.", "In 14 random cases with no spin in the narrower cells, VASP's r²SCAN+rVV10 gave the saddles' heights over their two ends within 0.008 eV of this program's on average (1.0% of their mean size), and 0.04 eV at worst."], "outcome": "The top is a saddle that was converged on DFT's forces, with a negative curvature along its mode. DFT relaxations from its two sides gave the structures before and after it. Those could stop at 0.05 eV/Å, so either may be a shelf and no true minimum.", "top_above_the_reactants_eV": {"covered": {"rev-vdW-DF2": 0.05, "r²SCAN+rVV10": 0.04, "optB88-vdW": 0.06, "RPBE": 0.04, "range": "0.02 eV, of values near zero (0.02 eV without RPBE)"}}, "top_above_the_free_molecule_eV": {"covered": {"rev-vdW-DF2": -0.45, "r²SCAN+rVV10": -0.57, "optB88-vdW": -0.32, "RPBE": 0.48, "range": "1.05 eV, 231% of their mean size (0.25 eV without RPBE)", "signs": "differ, but only by RPBE's"}, "clean": {"rev-vdW-DF2": -0.46, "r²SCAN+rVV10": -0.67, "optB88-vdW": -0.36, "RPBE": 0.28}}, "top_above_the_products_eV": {"covered": {"rev-vdW-DF2": 1.32, "r²SCAN+rVV10": 1.43, "optB88-vdW": 1.51, "RPBE": 1.44, "range": "0.19 eV, 13% of their mean size (0.19 eV without RPBE)"}, "clean": {"rev-vdW-DF2": 1.24, "r²SCAN+rVV10": 1.26, "optB88-vdW": 1.4, "RPBE": 1.31}}, "reaction_energy_eV": {"covered": {"rev-vdW-DF2": -1.27, "r²SCAN+rVV10": -1.39, "optB88-vdW": -1.45, "RPBE": -1.4, "range": "0.18 eV, 13% of their mean size (0.18 eV without RPBE)", "signs": "agree"}}, "rise_of_the_top_from_the_clean_face_eV": {"rev-vdW-DF2": 0.02, "r²SCAN+rVV10": 0.1, "optB88-vdW": 0.03, "RPBE": 0.2, "range": "0.18 eV, of values near zero (0.08 eV without RPBE)", "signs": "too near zero to tell"}, "entrance": "PET-MAD pressed the molecule through the layer onto the slab and lifted it off in several ways, and DFT relaxed only the highest point of the lowest one or two, with the height of its centre held and springs that keep its bonds from stretching far, which can raise it. A point whose layer then moved by over 0.8 Å is passed over, so the easiest way in may be lower. It lay 6.2 Å from the slab, and at -0.09 eV against the free molecule in rev-vdW-DF2. So no clear barrier over the gas was seen, but the potential may hide one further in. The layer moved by up to 0.4 Å in that relaxation, so a point further in may lie higher.", "rates": {"about": "By transition-state theory, at kT/h over the highest in free energy of the top and the two sides, with no tunnelling, diffusion or count of equivalent paths. Where two fragments meet, a constant is per site, and is to be multiplied by both coverages. The adsorbate's atoms vibrate harmonically on a rigid slab, with imaginary modes and those under 50 cm⁻¹ raised to that, which understates the entropy of what is loosely bound. They leave out the layer's own vibrations and the entropy of its arrangements.", "°C": [200, 300, 400], "forward": {"rev-vdW-DF2_zero_point_change_to_the_top_eV": -0.05, "rev-vdW-DF2_prefactor_over_the_top_at_300_°C_per_s": "8.6e+12", "log10_rate_constant_per_s": {"rev-vdW-DF2": [12.9, 12.9, 13.0], "r²SCAN+rVV10": [12.9, 13.0, 13.0], "optB88-vdW": [12.8, 12.8, 12.9], "RPBE": [12.9, 13.0, 13.0], "range": [0.1, 0.2, 0.1], "range_without_RPBE": [0.1, 0.2, 0.1]}}, "backward": {"rev-vdW-DF2_zero_point_change_to_the_top_eV": -0.07, "rev-vdW-DF2_prefactor_over_the_top_at_300_°C_per_s": "1.8e+12", "log10_rate_constant_per_s": {"rev-vdW-DF2": [-1.1, 1.2, 2.9], "r²SCAN+rVV10": [-2.3, 0.2, 2.0], "optB88-vdW": [-3.1, -0.4, 1.5], "RPBE": [-2.4, 0.2, 2.0], "range": [2.0, 1.6, 1.4], "range_without_RPBE": [2.0, 1.6, 1.4]}}, "from_the_gas": {"about": "Of an ideal gas that is trapped at every collision, and then either leaves or takes this step, on 15 sites a nm². It assumes a free way to where the path begins, which may be a ready hole in the layer, so the real chance may be orders of magnitude lower.", "collisions_per_site_and_s_at_10_Pa": [10000.0, 9300.0, 8600.0], "log10_chance_per_collision_if_the_way_in_is_free": {"rev-vdW-DF2": [0.0, -0.2, -0.4], "r²SCAN+rVV10": [0.0, 0.0, -0.1], "optB88-vdW": [-0.4, -0.8, -1.1], "RPBE": [-8.7, -7.8, -7.1], "range": [8.7, 7.8, 7.0], "range_without_RPBE": [0.4, 0.8, 1.0]}}}, "in_rev-vdW-DF2": {"apart": {"Si2H6*": "Si to 2 Ni and 1 Si; H to 1 Ni (×2)", "H*": "H to 1 Si", "SiH3SiH2*": "Si to 1 Si"}, "along_the_path": {"before": {"eV_against_the_top_on_the_structures_mesh": -0.05, "parting_Si1–H4_Å": 1.7, "bonded": "Si to 2 Ni and 1 Si; H to 1 Ni (×2)"}, "top": {"eV_against_the_top_on_the_structures_mesh": 0.0, "parting_Si1–H4_Å": 1.98, "bonded": "Si to 2 Ni and 1 Si; H to 1 Ni (×2)"}, "after": {"eV_against_the_top_on_the_structures_mesh": -0.83, "parting_Si1–H4_Å": 3.46, "bonded": "Si to 2 Ni and 1 Si; H to 1 Ni; H to 1 Si"}}, "at_the_top": {"bonds_to_the_slab_Å": {"Si1–Ni(s)": [2.28, 2.45], "Si1–Si(s)": [2.78], "H3–Ni(s)": [1.67], "H4–Ni(s)": [1.57]}, "own_bonds_Å": {"Si1–H2": 1.5, "Si1–H3": 1.63, "Si1–Si5": 2.36, "Si5–H6": 1.5, "Si5–H7": 1.5, "Si5–H8": 1.5}, "bader_charge_e": -0.09, "bader_charges_e": {"Si1": 1.32, "H2": -0.63, "H3": -0.52, "H4": -0.24, "Si5": 1.93, "H6": -0.65, "H7": -0.65, "H8": -0.65}, "work_function_eV": {"the_layer_alone": 3.88, "with_it": 3.9}, "wavenumbers_cm-1": "502i 59 67 129 171 191 266 419 435 478 522 535 671 686 834 887 911 1187 1443 1567 2063 2104 2120 2130", "to_the_nearest_spectators_Å": ["H6–H(l) 2.47"], "structure_Å": "Si1 0.00 0.00 1.74; H2 0.69 -0.97 2.66; H3 -1.30 -0.90 1.34; H4 1.61 1.05 1.25; Si5 -1.02 1.73 2.98; H6 -2.39 2.02 2.46; H7 -0.21 2.98 2.95; H8 -1.16 1.30 4.41; Ni(s) -1.09 -0.79 -0.30; Si(s) -0.77 1.70 -0.32; Ni(s) 1.24 0.40 -0.13; H(l) -3.68 3.98 3.25"}}, "notes": ["Some of the clean face's values are from a cell of another width.", "The clean face's top is no saddle.", "In RPBE the reactant lies above the free molecule at this structure, so barriers and rates from that state mean little there."], "doubts": ["Some of these results are doubtful; see the notes after them."], "notes_on_the_results": {"doubts": ["In rev-vdW-DF2 2 of 5 starts of Si2H6* didn't stay as they were. The lowest of those became SiH3SiH2* + H*, 0.88 eV below the given state, which may be short-lived."]}, "run_times": ["a search for a fragment's layers with the learned potential PET-MAD (276 atoms): 7,691 s on 16 vCPUs (AMD EPYC).", "anneals by molecular dynamics, and relaxations with a learned potential, and not DFT (146 atoms): 81 s on one shared H100.", "relaxations with a learned potential, and not DFT (146 atoms): 2 s on one shared H100.", "rev-vdW-DF2 relaxation of a slab in our DFT code, 4 runs (146 atoms): 213 to 655 s each on 16 vCPUs (AMD EPYC).", "rev-vdW-DF2 single point on a slab in our DFT code, with a search for lower electronic states, 4 runs (146 to 154 atoms): 151 to 984 s each on 16 vCPUs (AMD EPYC, Intel Xeon).", "a search for a fragment's poses with the learned potential PET-MAD (128 atoms): 842 s on 16 vCPUs (Intel Xeon).", "a search for a step's saddles with the learned potential PET-MAD, 2 runs (128 to 154 atoms): 929 to 1,789 s each on 16 vCPUs (AMD EPYC).", "a search for a fragment's poses among spectators with the learned potential PET-MAD (154 atoms): 1,412 s on 16 vCPUs (AMD EPYC).", "rev-vdW-DF2 search for a saddle and its ends in our DFT code, with the learned potential PET-MAD choosing the steps (154 atoms): 2,283 s on 16 vCPUs (AMD EPYC).", "r²SCAN+rVV10 single point on a slab in our DFT code, with a search for lower electronic states, 2 runs (146 to 154 atoms): 288 to 683 s each on 16 vCPUs (AMD EPYC, Intel Xeon).", "optB88-vdW single point on a slab in our DFT code, with a search for lower electronic states, 2 runs (146 to 154 atoms): 66 to 265 s each on 16 vCPUs (AMD EPYC, Intel Xeon).", "RPBE single point on a slab in our DFT code, with a search for lower electronic states, 2 runs (146 to 154 atoms): 56 to 93 s each on 16 vCPUs (AMD EPYC).", "rev-vdW-DF2 force constants of an adsorbate by finite differences in our DFT code, 2 runs (154 atoms): 506 to 718 s each on 16 vCPUs (AMD EPYC)."]}